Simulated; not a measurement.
{"material": "amorphous Ge₀.₇Si₀.₃O₂ on monolayer WS₂", "family": "amorphous insulators on monolayer channels", "design": {"channel": "WS2", "host": "Ge", "guest": "Si", "share": 0.3, "nitrogen": 0}, "what": "band alignment of amorphous Ge₀.₇Si₀.₃O₂ and monolayer WS₂, as the mean of 16 stacks", "method": "A stack is periodic, with one perfect trigonal prismatic sheet of 12 formula units between the two faces of a film of the insulator. The film was melted and quenched alone by the learned potential PET-MAD, with every mass set to 25 u, and four hydrogens on each face, which extra anions balance (two H₂O in an oxide). Restraints kept it within 21 Å, the anions apart, and each hydrogen on an anion near its face. That potential, with D3's dispersion, laid the sheet on the film and set the stack's height. Then r²SCAN+rVV10 relaxed its atoms for up to about eight steps at Γ, and r²SCAN at one other k-point lined up the sheet and the film's middle by the potentials at their atoms. The insulator's edges are medians over 6 cells of the glass alone, which PET-MAD quenched and r²SCAN relaxed. They are from PBE0 with 1/ε∞ of exact exchange, in one snapshot of PET-MAD's zero-point and 300 K vibrations. The sheet is cut from the 2H crystal, as r²SCAN+rVV10 relaxes that. Its edges are the free sheet's in HSE06, each moved as spin–orbit coupling moves r²SCAN's. The code is our DFT code, but for the crystal, the spin–orbit shifts and the glass's ε∞, which are VASP's. The optical permittivity is from r²SCAN in VASP.", "check_against_measurements": {"summary": "This method failed its check, against 20 barriers for holes by photoemission on MoS₂ and WS₂ of one or more layers. A change of insulator was 1.31 eV off (root mean square), where 0.5 was allowed and predicting no change gives 1.28. The values were 1.0 eV off, and the worst, one each of TiO₂ and ZnO, 2.5 eV. Three changes of channel on silica were 0.95 eV off, against 0.57. Six conduction edges by internal photoemission were from 0.4 eV too low to 1.4 eV too high. These figures are from before hydrogen was tethered to the anions in the melt. The channel's gap, which the barrier for electrons subtracts, is unchecked, as are the density, the permittivity and the bonds.", "properties": {}}, "caveats": ["The barriers rest on the dipoles of the film's faces, which the potential and the assumed amount of hydrogen set, and the standard errors leave that out. The potential feels no long-range field, and nothing keeps a film unpolarised. So a stack's barriers are for the film's middle, between faces whose own can differ by 2 eV. An insulator that is grown on a sheet may meet it quite differently, and its screening of the sheet's gap isn't included.", "A stack has a gap if r²SCAN gives it over 0.3 eV at its one k-point. The others are averaged in, and the mean is unsound if they are the majority.", "By our own rule, a cell is partly crystallised if its cations' strongest Bragg peak is over half a perfect crystal's. Glassy ones have 0.15 to 0.4 of it, and some lie between.", "The hybrid's gaps of these glasses can miss those of real films by about 2 eV either way. Silica's is 9.9 eV against a measured 8.9 (Afanas'ev and Stesmans, 2000).", "The quick quench leaves defects in some films, such as molecules of water, or silicon with under four anions."], "percent_of_stacks_with_a_gap": 81.25, "channel_gap_ev": 2.09, "values": {"electron_barrier_ev": 1.052, "hole_barrier_ev": 4.305, "insulator_gap_ev": 7.447, "density_g_cm3": 3.104, "optical_permittivity": 2.358}, "standard_errors_of_sampling": {"electron_barrier_ev": 0.241, "hole_barrier_ev": 0.243, "insulator_gap_ev": 0.169, "density_g_cm3": 0.033, "optical_permittivity": 0.018}, "standard_deviation_between_stacks_ev": 0.888, "with_the_glass_edges_from": {"r2scan": {"electron_barrier_ev": -0.073, "hole_barrier_ev": 2.049}, "hse06": {"electron_barrier_ev": 0.282, "hole_barrier_ev": 2.903}, "dielectric_dependent_pbe0_at_rest": {"electron_barrier_ev": 1.309, "hole_barrier_ev": 4.518}}, "partly_crystallised_but_counted_with_the_rest": {"stacks": "0 of 16", "cells_of_the_glass": "0 of 6"}, "estimate_for_four_sheets": {"how": "No such stack was calculated. Four free sheets' edges are placed by the potentials at their outermost sheet's atoms, in the monolayer's line-up. They are from a 6×6 k-mesh, which can widen the gap by about 0.1 eV.", "electron_barrier_ev": 1.087, "hole_barrier_ev": 4.686, "channel_gap_ev": 1.674}, "definitions": "The barrier for holes is the channel's valence edge less the insulator's, and that for electrons is the insulator's conduction edge less the channel's. By our own rule, the glass's valence edge passes over one filled level for every 20 anions, which in oxides usually puts it 0.2 to 0.7 eV under the highest, and with nitrogen can put it further. Its conduction edge passes over up to as many empty levels that are spread over fewer than ten atoms.", "run_times": ["r²SCAN and HSE06 on the channel in our DFT code, 2 runs (3 to 12 atoms): 22 to 28 s each on 16 vCPUs (AMD EPYC, Intel Xeon).", "melt, quench and vibrations of the glass with PET-MAD, 6 runs (111 atoms): 1,515 to 1,641 s each on 4 vCPUs (AMD EPYC).", "r²SCAN relaxation of the glass in our DFT code, 6 runs (111 atoms): 100 to 684 s each on 16 vCPUs (AMD EPYC).", "levels of the glass in our DFT code, once with HSE06 and twice with dielectric-dependent PBE0, 6 runs (111 atoms): 326 to 715 s each on 16 vCPUs (AMD EPYC, Intel Xeon).", "melt and quench of the film with PET-MAD, 16 runs (141 atoms): 900 to 4,262 s each on 4 vCPUs (AMD EPYC, Intel Xeon).", "relaxation of the sheet on the film with PET-MAD and D3, 16 runs (177 atoms): 357 to 1,102 s each on 4 vCPUs (AMD EPYC, Intel Xeon).", "r²SCAN+rVV10 relaxation of the stack in our DFT code, 16 runs (177 atoms): 71 to 198 s each on 16 vCPUs (AMD EPYC, Intel Xeon)."]}